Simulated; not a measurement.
{"formula": "YScAu2Si2", "space_group": "P3m1", "property": "optical response and colour of a metal", "method": {"name": "r²SCAN", "program": "dft", "known_error": "In our tests on 21 metals, its reflectance near 633 nm missed the measured one by 4 percentage points in the median, but by 19 to 28 in copper, TiN and AuAl₂, and in an earlier test by 38 in VN."}, "notes": ["The spectrum is that of independent particles, without local fields or spin–orbit coupling. The free electrons' damping isn't calculated, but taken as 0.1 eV. The transitions between bands are smeared by 0.1 eV, and their lifetimes, which would smooth peaks and dips, are left out.", "A reflectance is a flat surface's at normal incidence, and the colour is that of its mirror reflection in daylight. They and ε are means over polarisations. The film is free-standing and has that mean ε, and the sunlight is AM1.5G. The sphere is far smaller than the wavelength, and a value for a range is a mean over photon energy.", "r²SCAN puts the filled d bands of Au too high, so any transitions from them begin too low, in a true metal by some tenths of an eV.", "The lowest plasmon is taken as the first energy at which ε₁ rises through zero with an ε₂ under 2, or under 5 if that zero is sharp. The strongest peak of energy loss can lie far higher. Over 8 eV ε₁ often grazes zero, so the plasmon can be many eV wide, and another zero could have counted. Its energy hasn't been tested against measurement."], "values": {"unscreened_plasma_energy_of_free_electrons_eV": 1.59, "least_unscreened_plasma_energy_over_polarisations_eV": 1.08, "polarisation_of_plasmon_and_onset": "across c", "lowest_plasmon_eV": 15.22, "interband_onset_eV": null, "reflectance_percent": {"450 nm": 52, "550 nm": 56, "633 nm": 59, "650 nm": 59}, "permittivity_at_633_nm": {"ε1": 3.3, "ε2": 30}, "interband_ε2": {"0.5 eV": 17, "0.75 eV": 12, "1 eV": 13, "1.25 eV": 15, "1.5 eV": 26, "2 eV": 28, "3 eV": 14, "5 eV": 9.6}, "colour_CIELAB": {"L*": 80, "a*": 0, "b*": 4, "C*": 4}, "sunlight_absorbed_by_an_opaque_piece_percent": 47, "daylight_through_a_10_nm_film_percent": 19, "width_of_hyperbolic_range_eV": 0.0, "absorption_of_a_small_sphere_in_water_um2_per_um3": {"400 to 700 nm": 13, "700 to 1350 nm": 2.1}, "mean_interband_ε2_from_800_to_2500_nm": 15}, "structure": {"cell": {"a": 4.282, "c": 7.188}, "sites": [["Y", "1a", 0, 0, 0], ["Sc", "1a", 0, 0, 0.4981], ["Au", "1b", "1/3", "2/3", 0.3043], ["Au", "1c", "2/3", "1/3", 0.7581], ["Si", "1b", "1/3", "2/3", 0.6967], ["Si", "1c", "2/3", "1/3", 0.2234]], "relaxed_in": "r²SCAN", "starting_structure": "a calculated one from the Open Quantum Materials Database"}, "ground_state": {"method": "r²SCAN", "program": "dft", "energy_above_hull_meV_per_atom": 12, "magnetic_order": "none"}, "notes_on_the_results": {"notes": ["The free electrons' plasma energy is 1.59 eV (1.8 across c and 1.1 along c). The plasmon is given for light polarised across c, where the crystal conducts best. That polarisation's ε₁ first rises through zero at 0.28 eV, but with an ε₂ of 28 that is too damped to count as a plasmon. The lowest zero that is sharp, or has little loss, is the plasmon at 15.22 eV.", "Up to 8 eV, the mean ε₂ of the transitions between bands has a local peak of 39 at 1.7 eV. For light polarised across c, the ε₂ of the transitions between bands is already over 1 at 0.3 eV, the lowest energy that is looked at, so no onset is given. A clear window, in which it stays under 1 just above the plasmon, is looked for only where the plasmon lies under 5 eV.", "At 633 nm, by axis, ε is 10 + 26i across c and −10 + 38i along c. Depending on the polarisation, it reflects 54% across c and 68% along c, a contrast of 15 points by the unrounded values.", "The absorption of a small sphere of it in water has no strong, clear peak between 0.5 and 5 eV, but rises to 48 μm² per μm³ by 5 eV. The sphere's plasmon needs ε₁ near −3.5 and a small ε₂.", "From 1.72 eV to 3.75 eV, ε₁ is negative for one polarisation and positive for another, and that is the widest of several such stretches. But to count as hyperbolic it has to be larger in size than ε₂ in both, and no such range is 0.05 eV wide. Within that stretch it comes nearest at 2.12 eV, where ε is 8.5 + 23i across c and −11 + 25i along c."]}, "run_times": {"this_property": ["r²SCAN single point with independent-particle optics (6 atoms, 600 k-points, 78 bands, k·p interpolation between the k-points): 65 s on 4 vCPUs (AMD EPYC)."]}}